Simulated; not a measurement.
{"formula": "Sc12Fe6Sb", "space_group": "Im-3", "property": "Bader charges", "method": {"name": "r²SCAN, with Bader's analysis of the density", "program": "our DFT code", "known_error": "In our tests on over 100 crystals, our DFT code's and VASP's mean charges of an element differed by 0.01 e in the median, and by about 0.3 e at most, in perchlorates, where our DFT code's match a calculation with all the electrons."}, "notes": ["A Bader charge is not an oxidation state: in a salt it's usually smaller, and in an alloy it also counts how the atoms share the space.", "Our own script averages the atoms' charges, and gives any maximum of the density on a bond between two like atoms of a non-metal or metalloid to those atoms.", "Electrons between the atoms, as in an electride, count as an atom's unless the density has a maximum there.", "The values leave out spin–orbit coupling.", "The remaining notes are on the crystal's structure and ground state.", "r²SCAN puts the magnetic metals Cr, Fe and Co too low in energy beside many of their compounds, so one that has been made can seem unstable, most of all where that element is among its competing phases.", "r²SCAN can give a metal moments that are too large, or that the real one lacks, and can choose the wrong order."], "structure": {"cell": {"a": 9.097}, "sites": [["Sc", "24g", 0, 0.1973, 0.2943], ["Fe", "12e", 0.1168, 0, 0.5], ["Sb", "2a", 0, 0, 0]], "relaxed_in": "r²SCAN", "starting_structure": "a calculated one from the Alexandria database"}, "values": {"mean_charges_e": {"Sc": 1.19, "Fe": -1.93, "Sb": -2.25}, "mean_basin_volumes_Å3": {"Sc": 14.6, "Fe": 25.9, "Sb": 41.8}, "electrons_outside_the_atoms_per_formula_unit": 0.46}, "ground_state": {"method": "r²SCAN", "program": "our DFT code", "energy_above_hull_meV_per_atom": 106, "magnetic_order": "ferromagnetic"}, "notes_on_the_results": {"notes": ["The density has maxima away from the nuclei, whose 0.46 electrons per formula unit belong to no atom."]}, "run_times": {"this_property": ["Our DFT code, r²SCAN single point with Bader charges (19 atoms, 256 k-points, spin-polarised): 71 s on 16 vCPUs (Intel Xeon)."]}}